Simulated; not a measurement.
{"formula": "Cd2Sn2SbP3", "space_group": "C2", "property": "point defect", "of": {"defect": "O on P's site", "site": ["P", "2b", 0, 0.7672, 0.5]}, "method": {"name": "HSE06 supercell at one k-point, with the atoms held where r²SCAN+rVV10 left them after a search in PBEsol, and corrected for its size", "program": "VASP 6.6.1, with our DFT code for the band gap and the permittivities, and pydefect 0.10.1 for the correction"}, "notes": ["Charges from +1 to −1 were calculated, in a supercell of 48 atoms whose images lie 11.3 Å apart. There, at one mean-value k-point, away from Γ, VASP relaxed 13 defect structures with PBEsol, and then, with r²SCAN+rVV10, the best at each charge that the defect held. A relaxation stops, often at its first step in the second functional, once it is predicted to gain under 4 meV more in the first or 8 meV in the second, and that gain is counted. One that runs out of steps may have up to 50 meV left. The size correction (after Kumagai and Oba) uses a static permittivity of 13.3 to 14.7 by axis, from our DFT code's perturbation theory with r²SCAN. That functional gives this crystal a direct gap of only 0.48 eV, so the permittivity is a rough one, from a coarse k-mesh that avoids the points of high symmetry. Of two sites it is on the one that is lowest at a charge of +1, by 0.15 eV in PBEsol. Its other charges were started only there, and on another site its levels may differ.", "Only the nearest neighbours are listed, so longer bonds may be left out."], "caution": "Some of these results are doubtful; see the notes after them.", "structure": {"cell": {"a": 13.273, "b": 6.029, "c": 6.097, "beta": 116.65}, "sites": [["Cd", "4c", 0.1358, 0, 0.8632], ["Sn", "4c", 0.1286, 0.5332, 0.3909], ["Sb", "2a", 0, 0.2603, 0], ["P", "2b", 0, 0.7672, 0.5], ["P", "4c", 0.2505, 0.2739, 0.7393]], "relaxed_in": "r²SCAN+rVV10", "starting_structure": "a calculated one from the Open Quantum Materials Database"}, "values": {"host_band_gap_eV": 0.8, "stable_charges": [1, -1], "transition_levels": [{"charges": "+1/-1", "above_valence_band_eV": 0.54, "below_conduction_band_eV": 0.27}]}, "ground_state": {"method": "r²SCAN+rVV10", "program": "our DFT code", "energy_above_hull_meV_per_atom": 25, "magnetic_order": "none"}, "notes_on_the_results": {"notes": ["VASP then ran HSE06 on three of the defect's structures and on the perfect cell, with the atoms held. Those are the states that were stable in r²SCAN or might become so, and the hybrid hasn't tested any other charge. The valence-band top is the perfect cell's highest level, moved by r²SCAN's step from its k-point to the true top, and the gap of 0.8 eV is HSE06's by our DFT code. These values leave out spin–orbit coupling, which narrows the ground state's gap by 0.05 eV.", "As the Fermi level rises through the gap, the defect's charge goes from +1 to −1. (+1/−1) lies 0.54 eV above the valence-band top and 0.27 eV below the conduction-band bottom. It takes more than one electron at once (negative U), and there the charge 0 lies 0.14 eV higher.", "Counting from the valence-band top, the study from r²SCAN+rVV10's energies, in the same gap, has (+1/−1) at 0.45 eV.", "At a charge of +1, it has 2 Sn at 2.13 Å and 1 Cd at 2.37 Å, where P had 2 Sn at 2.52 Å and 2 Cd at 2.56 Å (of which 1 Cd is now 3.08 Å away), and lies 0.4 Å off the site. At a charge of −1, it has 2 Sn at 2.00 to 2.60 Å and 2 Cd at 2.23 to 2.60 Å, where P had 2 Sn at 2.52 Å and 2 Cd at 2.56 Å, and lies 0.6 Å off the site.", "Not every starting structure settled in the search for a distortion that traps an electron at a charge of +1, so a lower state at a charge of 0 may have been missed.", "The remaining notes are on the crystal's structure and ground state.", "In r²SCAN+rVV10, a gap as narrow as this crystal's is often half the real one, or less."], "on_the_method": {"known_error": "Twenty donors' levels were 0.13 eV from measured ones on average, but the eight deeper than 0.1 eV were 0.3 off and the worst 1.2."}}, "run_times": {"this_property": ["Our DFT code, r²SCAN single point, 2 runs (8 atoms): 21 s (50 k-points) and 29 s (200 k-points) on 4 vCPUs.", "Our DFT code, r²SCAN single point with band energies, 2 runs (8 atoms, 120 k-points): 11 s (bands at 5 k-points) and 71 s (bands at 180 k-points) on 4 vCPUs.", "Our DFT code, HSE06 single point with band energies (8 atoms, 75 k-points, bands at 1 k-point): 83 s on 16 vCPUs (AMD EPYC).", "Our DFT code, r²SCAN single point with band energies (8 atoms, 5×5×5 k-mesh, bands at 4 k-points): 10 s on 4 vCPUs (AMD EPYC 9R45).", "Our DFT code, r²SCAN DFPT permittivity and Born charges with their ground state (8 atoms, 48 k-points): 8.2 min on 4 vCPUs (Intel Xeon Platinum 8488C).", "Our DFT code, r²SCAN DFPT Γ-point phonons with their ground state (8 atoms, 48 k-points): 40 min on 4 vCPUs (Intel Xeon 6975P-C).", "pydefect, finite-size charge corrections, 13 runs: 2 to 3 s each on 4 vCPUs (AMD EPYC), summing to 27 s.", "Its runs, timed or not, include those on the perfect crystal, and the semilocal search for the defect's structures."]}}